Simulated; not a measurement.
{"formula": "ScCuAu", "space_group": "I4mm", "property": "surface energy and work function", "of": {"face": "(1 0 1)", "terminations": ["Cu, with Au at 1.07 Å beneath it as cut", "Sc, with Au at 1.06 Å beneath it as cut"]}, "method": {"name": "r²SCAN on a slab", "program": "dft", "known_error": "In our r²SCAN tests, work functions were 0.2 eV too low on average and up to 0.7 (37 faces of 16 crystals), and five elements' mean surface energies within 21% of measurement; compounds' are untested."}, "notes": ["The surface stress is rough: in our test on one face of a metal, it went from 0.8 to 1.9 N/m with the mesh and the thickness.", "The cut breaks 19.1 Sc–Cu (2.81 to 2.83 Å), 12.7 Cu–Au (2.80 Å), 12.7 Sc–Au (2.81 Å) and 6.4 Sc–Sc (3.43 Å) bonds per nm², for the two new faces together.", "The slab's two sides differ, so its energy and stress are their means, and any pair of numbers is in the order of the terminations.", "The slab is bare and stoichiometric. A learned potential (PET-OMat) chose its cut and starting positions, from which r²SCAN relaxed it, with its middle held. A reconstruction may have been missed, and no other thickness was tried.", "The values leave out spin–orbit coupling."], "structure": {"cell": {"a": 3.431, "c": 8.479}, "sites": [["Sc", "2a", 0, 0, 0], ["Cu", "2a", 0, 0, 0.3335], ["Au", "2a", 0, 0, 0.6683]], "relaxed_in": "r²SCAN", "starting_structure": "a calculated one from the Open Quantum Materials Database", "slab": {"atoms": 15, "thickness_A": 15.9, "surface_cell": {"a": 3.43, "b": 4.88, "gamma": 110.6}}}, "values": {"mean_surface_energy_J_per_m2": 1.73, "work_function_eV": [4.24, 3.08], "mean_tensile_surface_stress_averaged_over_directions_N_per_m": 1.3, "outer_atoms_move_out_from_slab_middle_A": [{"Cu": -0.22}, {"Sc": -0.13}]}, "ground_state": {"method": "r²SCAN", "program": "dft", "energy_above_hull_meV_per_atom": 9, "magnetic_order": "none"}, "run_times": {"this_property": ["The learned potential PET-OMat, first guess at the structure, which DFT may not use (3 atoms): 9 s on 4 vCPUs (Intel Xeon).", "The learned potential PET-OMat, screening and relaxations of candidate slabs, 3 runs (at most 112 atoms): from 18 s (1 face) to 93 s (12 faces) on 16 vCPUs, summing to 2.2 min.", "r²SCAN relaxation in a fixed cell, 4 runs (cell with vacuum): from 8 s (12 atoms, 121 k-points, 3 steps) to 45 s (15 atoms, 121 k-points, 4 steps) on 16 vCPUs, summing to 91 s.", "r²SCAN single point, 2 runs (cell with vacuum): 30 s (18 atoms, 144 k-points) and 59 s (15 atoms, 256 k-points) on 16 vCPUs (Intel Xeon).", "r²SCAN single point, 5 runs: from 30 s (3 atoms, 16×16×16 k-mesh) to 1.9 min (12 atoms, 256 k-points, cell with vacuum) on 4 vCPUs (Intel Xeon), summing to 6.2 min.", "Together these used 1.8 vCPU-hours.", "These runs were for 4 cuts of its faces together."]}}